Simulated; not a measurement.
{"formula": "Ni12B5As", "space_group": "Immm", "property": "plasma frequency and Fermi velocity", "method": {"name": "r²SCAN", "program": "The DFT code and BoltzTraP2 26.3.1", "known_error": "In our tests on 28 metals, its plasma frequencies missed the measured ones by 13% in the median and were mostly too high, most of all in the magnets Fe and FeSn, at 1.7 and 2.6 times the measured."}, "notes": ["BoltzTraP2 interpolated the bands from 4331 irreducible k-points. The sums over the Fermi surface are at 300 K, without spin–orbit coupling. The plasma frequency is Drude's, unscreened. All electrons are taken to have one mean free path λ, which isn't calculated. Correlations that make electrons heavier are left out."], "structure": {"cell": {"a": 6.63, "b": 6.677, "c": 7.489}, "sites": [["Ni", "8l", 0, 0.1849, 0.2289], ["Ni", "8m", 0.3151, 0, 0.326], ["Ni", "8n", 0.2828, 0.1812, 0], ["B", "2a", 0, 0, 0], ["B", "4g", 0, 0.3426, 0], ["B", "4j", 0.5, 0, 0.1192], ["As", "2c", 0.5, 0.5, 0]], "relaxed_in": "r²SCAN", "starting_structure": "a calculated one from the Alexandria database"}, "values": {"plasma_frequency_eV": 3.0, "rms_fermi_velocity_1e5_m_per_s": 2.47, "resistivity_times_mean_free_path_1e-16_ohm_m2": 14.8, "lowest_plasma_frequency_eV": 2.68, "highest_plasma_frequency_eV": 3.27, "resistivity_times_mean_free_path_along_best_axis_1e-16_ohm_m2": 12.7, "resistivity_times_mean_free_path_along_worst_axis_1e-16_ohm_m2": 18.6}, "ground_state": {"method": "r²SCAN", "program": "dft", "energy_above_hull_meV_per_atom": 53, "magnetic_order": "none"}, "notes_on_the_results": {"notes": ["The plasma frequency is 3.27 eV along b, 3.01 along c and 2.68 along a, with a root mean square of 3.00. On their own k-mesh, these sums have 0.52 states per eV and atom at the Fermi level.", "The resistivity times λ is 12.7 × 10⁻¹⁶ Ω m² along b, 14.1 along c and 18.6 along a, with a harmonic mean of 14.8."]}, "run_times": {"this_property": ["r²SCAN single point with band energies, 16 runs (18 atoms, 288 k-points): from 17 s (bands at 320 k-points) to 2.2 min (bands at 722 k-points) on 16 vCPUs, summing to 13 min.", "BoltzTraP2, band interpolation and Boltzmann transport, 4 runs (18 atoms, 8 bands): from 3 s (89 irreducible k-points) to 12 s (1,530 irreducible k-points) on 4 vCPUs (AMD EPYC), summing to 22 s.", "BoltzTraP2, band interpolation and Boltzmann transport (18 atoms, 8 bands, 4,331 irreducible k-points): 62 s on 32 vCPUs (AMD EPYC).", "Together these used 4.0 vCPU-hours."]}}